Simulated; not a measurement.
{"formula": "Ba6YCu3O11", "space_group": "Cm", "property": "magnetic ordering temperature, exchange couplings and magnons", "method": {"name": "r²SCAN fit to collinear orders' energies, with a classical Monte Carlo", "program": "The DFT code and UppASD 6.0.2", "known_error": "Our tests had too few crystals with such spins to give its error."}, "notes": ["These values belong to the calculated collinear order, which may well not be the real one, and another order would have others.", "The couplings are from the energies of collinear orders, with the relaxed crystal held. 10 runs were made, in cells of up to 42 atoms. The k-meshes have 30 to 40 points.", "The Curie–Weiss temperature is much rougher than an ordering temperature, and can have the wrong sign where couplings compete.", "With the same couplings, quantum spins S would have mean-field and Curie–Weiss temperatures (S + 1)/S times as large as these classical ones.", "An element's sites are numbered as they come in the structure.", "The remaining notes are on the crystal's structure and ground state.", "r²SCAN can choose the wrong magnetic order, or give one to a crystal that really has none."], "caution": "Some of these results are doubtful; see the notes after them.", "structure": {"cell": {"a": 22.136, "b": 4.038, "c": 8.074, "beta": 100.5}, "sites": [["Ba", "2a", 0, 0, 0], ["Ba", "2a", 0.0003, 0, 0.4938], ["Ba", "2a", 0.1802, 0, 0.087], ["Ba", "2a", 0.1797, 0, 0.5863], ["Ba", "2a", 0.8083, 0, 0.4003], ["Ba", "2a", 0.8084, 0, 0.9014], ["Y", "2a", 0.401, 0, 0.697], ["Cu", "2a", 0.3906, 0, 0.192], ["Cu", "2a", 0.5971, 0, 0.295], ["Cu", "2a", 0.5974, 0, 0.7957], ["O", "2a", 0.3002, 0, 0.1468], ["O", "2a", 0.2976, 0, 0.6456], ["O", "2a", 0.3989, 0, 0.4187], ["O", "2a", 0.3989, 0, 0.9736], ["O", "2a", 0.5132, 0, 0.2531], ["O", "2a", 0.5141, 0, 0.754], ["O", "2a", 0.5966, 0, 0.0457], ["O", "2a", 0.5962, 0, 0.5441], ["O", "2a", 0.684, 0, 0.8402], ["O", "2a", 0.6842, 0, 0.3372], ["O", "2a", 0.92, 0, 0.7071]], "relaxed_in": "r²SCAN", "starting_structure": "a calculated one from the Alexandria database"}, "values": {"neel_temperature_K": null}, "ground_state": {"method": "r²SCAN", "program": "dft", "energy_above_hull_meV_per_atom": 47, "magnetic_order": "antiferromagnetic"}, "notes_on_the_results": {"notes": ["The fit is too poor for any of the figures below to be given as a value. Such a misfit comes from couplings of more than two spins, from orbitals that are filled differently in different orders, or from longer couplings than could be fitted.", "They are fitted to E = −Σ J e·e over pairs of unit vectors, so a positive J favours parallel spins. There are 3 couplings, out to 11.3 Å, which take in those of longer bonds. Of the couplings, 1 is too small to tell from none, and taken as none. The fit has no separate term for one bond within that reach, at 8.08 Å, so its coupling is either missing or taken in by others. The fit misses the energies by 0.73 meV per spin, where those energies span 8.9 meV per spin. The spins are Cu1 0.9 μB, by the orders' net moments.", "The chief couplings in meV, each with the first atom's number of such neighbours and how their spins lie: Cu1–Cu1 −1.22 (2 at 4.04 Å, opposed), −3.24 (2 at 8.07 Å, opposed).", "All of one atom's couplings add up to: Cu1 +8.92 meV. In such a sum each counts as positive where it favours this order. In the model, parallel spins lie 8.9 meV per spin above this order, with the structure held.", "In the model this order is stable against every small turn, so no spiral, canting or other order lies lower.", "In a classical Monte Carlo (UppASD) it orders at 13 K, against 35 K in mean field. In one direction its order has next to no stiffness, since its layers or chains are hardly coupled or since couplings cancel, and a lone layer or chain of such spins never quite orders. So the Monte Carlo's figure is only an estimate: the temperature at which the order spreads across the finite sample that was simulated, or across one of its layers. Whether and where the real crystal orders would depend on its anisotropy and on quantum fluctuations, which are left out. The Curie–Weiss temperature is −35 K for these classical spins.", "Magnons, by UppASD's linear spin-wave theory without anisotropy: their band is 21 meV wide, and long waves travel at 22 km/s in the fastest direction. The long waves' speed in the slowest direction couldn't be settled.", "The remaining notes are on the crystal's structure and ground state.", "Without a U, the gap in r²SCAN of a compound with moments on an open d shell can be several times too narrow."]}, "run_times": {"this_property": ["r²SCAN single point, 10 runs (42 atoms, spin-polarised): from 37 s (30 k-points) to 2.3 min (32 k-points) on 16 vCPUs (AMD EPYC), summing to 11 min.", "UppASD, classical Heisenberg Monte Carlo temperature scan with the model's ground state and spin waves (2 spins and 4 couplings per cell, supercells of some thousands of spins): 21 s on 16 vCPUs (Intel Xeon).", "Together these used 3.1 vCPU-hours."]}}